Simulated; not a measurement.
{"formula": "Hf3Ru3Ge2Si", "space_group": "P-62m", "property": "Bader charges", "method": {"name": "r²SCAN, with Bader's analysis of the density", "program": "our DFT code", "known_error": "In our tests on over 100 crystals, our DFT code's and VASP's mean charges of an element differed by 0.01 e in the median, and by about 0.3 e at most, in perchlorates, where our DFT code's match a calculation with all the electrons."}, "notes": ["A Bader charge is not an oxidation state: in a salt it's usually smaller, and in an alloy it also counts how the atoms share the space.", "Our own script averages the atoms' charges, and gives any maximum of the density on a bond between two like atoms of a non-metal or metalloid to those atoms.", "Electrons between the atoms, as in an electride, count as an atom's unless the density has a maximum there.", "The values leave out spin–orbit coupling."], "structure": {"cell": {"a": 6.718, "c": 3.661}, "sites": [["Hf", "3f", 0.4093, 0, 0], ["Ru", "3g", 0.7586, 0, 0.5], ["Ge", "2d", "1/3", "2/3", 0.5], ["Si", "1a", 0, 0, 0]], "relaxed_in": "r²SCAN", "starting_structure": "a calculated one from the Open Quantum Materials Database"}, "values": {"mean_charges_e": {"Hf": 1.69, "Ru": -0.93, "Ge": -1.2, "Si": 0.13}, "mean_basin_volumes_Å3": {"Hf": 13.1, "Ru": 18.4, "Ge": 18.3, "Si": 11.9}}, "ground_state": {"method": "r²SCAN", "program": "our DFT code", "energy_above_hull_meV_per_atom": 0, "magnetic_order": "none"}, "run_times": {"this_property": ["Our DFT code, r²SCAN single point with Bader charges (9 atoms, 896 k-points): 55 s on 4 vCPUs (AMD EPYC)."]}}